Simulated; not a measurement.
{"subject": "A step of wet etching: the Al–N bond of Al(NH₂)₂(NH₃)–NHAl(NH₂)₂(NH₃), attacked in water by H₃O⁺ (hydrolysis), with 3 further water molecules", "context": "The cluster is a free molecule that stands for one site of AlN, with no lattice to hold it. A metal starts with at most four neighbours here, fewer than it has in many solids, and so may react far more easily than its film. Its levels include its uptake of water, which is taken to be fast, so they aren't like for like with a nonmetal's. It can take up only the case's own few waters, which it shares with any second metal, so it may still have too few. The etchant is met in acid baths. Clusters and etchants are crossed systematically, so this needn't be a workable etch, and one step's rate isn't a film's etch rate.", "cluster_smiles": "[NH2][Al]([NH2])(<-[NH3])[NH:2][Al:1]([NH2])([NH2])<-[NH3]", "etchant_smiles": "[OH3+:3]", "numbered_atoms": "1 is the centre, 2 leaves it, and 3 or an atom like it attacks. Protons on N, O, S and halogens are free to move, so the names are of the starting forms.", "total_charge": 1, "method": {"search": "A learned potential (OrbMol-v2), with a correction for the solvent that we fitted to DFT, searched at random for the complexes, intermediates and saddles, with protons passing directly or by way of the other molecules. It kept only paths on which the named etchant breaks the named bond, though a water may bind the centre too, and which leave the cluster's other bonds whole. So an attack by another of the molecules, on another bond or on a capping group may be faster. It also left out structures with a further bridge to a metal, which can be much lower. Most of that search ran on a quicker network that we taught to copy the potential, which then refined the lowest. A second search tried more of the waters on each metal, and other ways of sharing them and their protons, at the minima and saddles of the likelier paths, and a third did so again at those that then seemed to decide the barrier. DFT converged those that seemed clearly lower, and ωB97M-V chose among them. B3LYP-D4 binds each of a metal's ligands about 10 kJ/mol more weakly than ωB97M-V. That, and its liking for H₃O⁺, were then allowed for in choosing those forms, the paths and the side wells. All structures are closed shells, so no path by way of radicals, or of the solid's own electrons and holes, was searched.", "structures_and_vibrations": "B3LYP-D4 in PySCF, in a C-PCM continuum of water with SMD's radii (but at least 2 Å for metals), then converged the lowest candidates, followed each saddle downhill to both its ends by relaxations in short steps, and gave the vibrations, by differences of its forces. Its basis is def2-SVP on H to F, and def2-TZVP on heavier atoms without the main groups' f functions, with diffuse functions on N, chalcogens and halogens. Every structure, vibration and energy here is from DFT or beyond. ", "energies": "Final energies are single points by PySCF, in the def2-TZVPD basis with density fitting, in SMD's continuum of water at 25 °C, with SMD18's radii for Br and I and at least 2 Å for each metal. Elements past Kr have def2's scalar-relativistic core potentials, and there is no other relativity, no spin–orbit coupling and no counterpoise correction. The second continuum is C-PCM, with 1.2 times the van der Waals radii (1.32 Å for H, and at least 2.4 Å for metals) and no surface tensions. The values in a vacuum are on the same structures. There most ions with two or more negative charges don't bind their last electrons, which only the basis holds in. CCSD(T) is a composite estimate of its basis limit in a vacuum, with ωB97M-V's solvation energy added: Hartree–Fock in quadruple zeta, MP2's correlation extrapolated from triple and quadruple zeta (both by PySCF), and Psi4's DLPNO-CCSD(T) less its local MP2 in triple zeta, with its normal cut-offs, but for a tight one on pairs and looser ones on triples. The bases are jun-cc-pV(n+d)Z for H, B to F and Al to Cl, cc-pwCVnZ for the d block, and aug-cc-pwCVnZ less its highest diffuse shell for the heavier p block, with core potentials from Cu on. The d block's outer cores and the heavier p block's d shells are correlated, and other cores are frozen. On 14 small reactions of ours, the local approximation was 0.014 eV (0.6% of their mean size) from canonical CCSD(T) on average, and at most 0.04 eV (3%), and bound every complex a little too weakly.", "charges_and_bond_orders": "Charges, Wiberg's bond orders (both in intrinsic atomic orbitals) and frontier levels are ωB97M-V's in SMD. Atoms are numbered by their lines in that point's own structure, and angles are in degrees.", "free_energies": "A free energy adds to each method's energy the zero-point and thermal terms of a rigid rotor and harmonic oscillator, with Grimme's free-rotor entropy for soft modes, at 1 mol/L. Each state is the lowest arrangement that was found for it, with no symmetry number or entropy of conformers, so values are for one bond. Changes of conformer and of hydrogen bonds, the moves of protons away from an intermediate's centre or within the reactants' and products' complexes, and a metal's uptake of water are all taken to be fast.", "barriers_and_rates": "The barrier is the largest rise in free energy along the path, from the separate reactants, their complex, or any intermediate that is reached before that rise's top. B3LYP-D4, with estimated thermal terms, judges which minima off the path are so reached. But where such a minimum seemed deep enough to raise the barrier, and its way in lay within about 30 kJ/mol of that top, ωB97M-V at 25 °C settles it for all methods. Every method's barrier is along the path that is lowest by ωB97M-V, which needn't be its own lowest. Rates are Eyring's, with no tunnelling or recrossing. The continuum is that of pure water at 25 °C at every temperature, which is a rough stand-in for a hot or concentrated bath, and its own entropy is counted in the energy. Bringing molecules together costs a gas's entropy here, so a barrier from the separate reactants probably grows too fast with temperature, by roughly 15 kJ/mol in 100 K, and these rates give no reliable activation energy."}, "known_errors": "These calculations missed their check against measurements, in every method. On 31 measured rates of molecules in water, ωB97M-V's barriers are 13 kJ/mol (17%) off on average, which is over a hundredfold in rate. It orders 49 of 53 clearly different pairs of molecules' rates rightly, but its differences are about as far off as the measured ones are large. Against 19 etch rates of Si, Ge and their compounds, each taken as one site's barrier, it's 27 kJ/mol (30%) off, and orders only 16 of 21 clear pairs rightly, so it doesn't predict selectivities. Its 22 activation energies are 30 kJ/mol (51%) too low on average. No molecule tested an oxidation, fluoride's attack on Si, or any bond of Si or Ge but Si–O, and nothing tested HfO₂, ZrO₂, a low-k film or any III–V compound but AlN. For metals, ωB97M-V's barriers are 15 kJ/mol (29%) too low on average for eight exchanges on dissolved Al and Ga. Against nine etch rates of metals' oxides they are 44 (54%) too low, and order only 8 of 14 clear pairs rightly. Water's own path also runs in such a bath, so a barrier above water's doesn't mean that this etchant slows the step. In our own tests, three new searches in place of the one, with an earlier and less thorough way of following them up, moved 102 barriers by 4 kJ/mol (6%) on average, 13 of them by over 10, and by at most 26. Converging and vibrating the structures again in a triple-zeta basis on every atom moved 21 smaller cases' barriers by 1.2 kJ/mol (1.4%) on average, and by at most 4. The forces leave out the grid's response. Adding it, on a finer grid, moved 34 structures' free energies by 0.3 kJ/mol on average (0.4% of a typical barrier), and by at most 3.", "separate_reactants": {"about": "The zero of every level is the cluster alone at 1 mol/L, and the etchant together with its waters at 1 mol/L, each in the continuum. The cluster's form has NH₂(Al) and NH₂(Al)(Al) in place of the named form's NH(Al)(Al) and NH₃(Al), since none was found that is clearly lower by ωB97M-V. Its metal has taken up no more water there, so the other levels include any that it then binds.", "cluster": {"centre": "Al6", "centre's_charge": 1.43, "centre's_neighbours": [{"atoms": "Al6–N5", "group": "NH₂(Al), which leaves", "length_ang": 1.919, "bond_order": 0.46, "charge": -1.05, "hydrogen_bonds_accepted": 0}, {"atoms": "Al6–N7", "group": "NH₂", "length_ang": 1.812, "bond_order": 0.75, "charge": -1.11, "hydrogen_bonds_accepted": 0, "angle_from_the_leaving_atom": 119}, {"atoms": "Al6–N8", "group": "NH₂", "length_ang": 1.807, "bond_order": 0.75, "charge": -1.11, "hydrogen_bonds_accepted": 0, "angle_from_the_leaving_atom": 107}, {"atoms": "Al6–N9", "group": "NH₃", "length_ang": 1.961, "bond_order": 0.4, "charge": -0.84, "hydrogen_bonds_accepted": 0, "angle_from_the_leaving_atom": 98}], "highest_filled_eV": -8.547, "lowest_empty_eV": 0.521}, "etchant_with_its_waters": {"molecules": "H₃O⁺ + 3 H₂O", "highest_filled_eV": -12.24, "imaginary_modes_counted_as_real_per_cm": ["30i"]}}, "mechanism": "hydrolysis, in which the metal's uptake of water isn't counted as a step of its own", "lowest_path_found": [{"point": "the reactants' complex", "molecules": "Al₂H₂₄N₇O₄⁺", "free_energy_at_25_C_kJ_per_mol": {"ωB97M-V": -364.6, "PBE0-D3(BJ)": -347.0, "r²SCAN-D4": -368.0, "LC-ωPBE-D3(BJ)": -371.4, "ωB97M-V in C-PCM": -346.8}, "energy_without_thermal_terms_by_ωB97M-V_kJ_per_mol": -478.1, "centre": "Al6", "centre's_charge": 1.39, "centre's_neighbours": [{"atoms": "Al6–N5", "group": "NH₂(Al), which leaves", "length_ang": 2.009, "bond_order": 0.42, "charge": -1.0, "hydrogen_bonds_accepted": 0}, {"atoms": "Al6–N7", "group": "NH₃", "length_ang": 2.072, "bond_order": 0.35, "charge": -0.8, "hydrogen_bonds_accepted": 0, "angle_from_the_leaving_atom": 90}, {"atoms": "Al6–N8", "group": "NH₃", "length_ang": 2.136, "bond_order": 0.32, "charge": -0.79, "hydrogen_bonds_accepted": 0, "angle_from_the_leaving_atom": 171}, {"atoms": "Al6–N9", "group": "NH₃", "length_ang": 2.12, "bond_order": 0.33, "charge": -0.79, "hydrogen_bonds_accepted": 0, "angle_from_the_leaving_atom": 88}, {"atoms": "Al6–O12", "group": "OH", "length_ang": 1.858, "bond_order": 0.5, "charge": -0.97, "hydrogen_bonds_accepted": 1, "angle_from_the_leaving_atom": 97}, {"atoms": "Al6–O13", "group": "OH", "length_ang": 1.854, "bond_order": 0.53, "charge": -1.02, "hydrogen_bonds_accepted": 0, "angle_from_the_leaving_atom": 95}]}, {"point": "saddle 1", "what": "Between the two ends of its descents, Al6–N5 breaks.", "unstable_mode_per_cm": "175i", "that_mode_mostly_changes": ["N5–Al6"], "free_energy_at_25_C_kJ_per_mol": {"ωB97M-V": -310.9, "PBE0-D3(BJ)": -294.5, "r²SCAN-D4": -315.4, "LC-ωPBE-D3(BJ)": -314.0, "ωB97M-V in C-PCM": -296.5}, "energy_without_thermal_terms_by_ωB97M-V_kJ_per_mol": -417.3, "centre": "Al6", "centre's_charge": 1.44, "centre's_neighbours": [{"atoms": "Al6–N5", "group": "NH₂(Al), which leaves", "length_ang": 2.931, "bond_order": 0.12, "charge": -1.05, "hydrogen_bonds_accepted": 1}, {"atoms": "Al6–N7", "group": "NH₃", "length_ang": 2.047, "bond_order": 0.36, "charge": -0.79, "hydrogen_bonds_accepted": 0, "angle_from_the_leaving_atom": 80}, {"atoms": "Al6–N8", "group": "NH₃", "length_ang": 2.011, "bond_order": 0.39, "charge": -0.82, "hydrogen_bonds_accepted": 0, "angle_from_the_leaving_atom": 89}, {"atoms": "Al6–N9", "group": "NH₃", "length_ang": 2.023, "bond_order": 0.36, "charge": -0.81, "hydrogen_bonds_accepted": 0, "angle_from_the_leaving_atom": 69}, {"atoms": "Al6–O12", "group": "OH", "length_ang": 1.805, "bond_order": 0.56, "charge": -0.96, "hydrogen_bonds_accepted": 1, "angle_from_the_leaving_atom": 78}, {"atoms": "Al6–O13", "group": "OH", "length_ang": 1.792, "bond_order": 0.6, "charge": -1.0, "hydrogen_bonds_accepted": 0, "angle_from_the_leaving_atom": 168}], "other_imaginary_modes_counted_as_real_per_cm": ["26i"]}, {"point": "the products' complex", "molecules": "AlH₁₄N₄O₂⁺ + AlH₁₀N₃O₂", "free_energy_at_25_C_kJ_per_mol": {"ωB97M-V": -363.4, "PBE0-D3(BJ)": -349.7, "r²SCAN-D4": -369.9, "LC-ωPBE-D3(BJ)": -367.9, "ωB97M-V in C-PCM": -354.7}, "energy_without_thermal_terms_by_ωB97M-V_kJ_per_mol": -471.1, "centre": "Al6", "centre's_charge": 1.4, "centre's_neighbours": [{"atoms": "Al6–N5", "group": "NH₃(Al), which leaves", "length_ang": 4.072, "bond_order": 0, "charge": -0.8, "hydrogen_bonds_accepted": 0}, {"atoms": "Al6–N7", "group": "NH₃", "length_ang": 2.049, "bond_order": 0.35, "charge": -0.81, "hydrogen_bonds_accepted": 0}, {"atoms": "Al6–N8", "group": "NH₃", "length_ang": 2.116, "bond_order": 0.33, "charge": -0.79, "hydrogen_bonds_accepted": 0}, {"atoms": "Al6–N9", "group": "NH₂", "length_ang": 1.855, "bond_order": 0.62, "charge": -1.09, "hydrogen_bonds_accepted": 1}, {"atoms": "Al6–O12", "group": "OH", "length_ang": 1.806, "bond_order": 0.55, "charge": -0.97, "hydrogen_bonds_accepted": 1}, {"atoms": "Al6–O13", "group": "OH", "length_ang": 1.799, "bond_order": 0.6, "charge": -1.0, "hydrogen_bonds_accepted": 0}], "imaginary_modes_counted_as_real_per_cm": ["14i"]}], "barrier": {"at_25_C_kJ_per_mol": {"ωB97M-V": 53.8, "PBE0-D3(BJ)": 52.5, "r²SCAN-D4": 52.6, "LC-ωPBE-D3(BJ)": 57.4, "ωB97M-V in C-PCM": 50.3}, "range_over_the_methods_kJ_per_mol": 7.1, "that_range_as_percent_of_ωB97M-V's_barrier": 13, "by_ωB97M-V_it_runs": "from the reactants' complex to saddle 1", "its_parts_by_ωB97M-V_kJ_per_mol": {"energy_in_a_vacuum": 60.0, "the_continuum": 0.8, "zero_point_energy": -6.6, "thermal_enthalpy": -0.2, "minus_T_times_entropy": -0.3}, "the_same_rise_by_the_structures'_B3LYP-D4_kJ_per_mol": 51.9}, "rates": [{"celsius": 25, "barrier_by_ωB97M-V_kJ_per_mol": 53.8, "log10_of_the_rate_per_second_with_1_mol_per_L_of_etchant": {"ωB97M-V": 3.4, "PBE0-D3(BJ)": 3.6, "r²SCAN-D4": 3.6, "LC-ωPBE-D3(BJ)": 2.7, "ωB97M-V in C-PCM": 4.0}}, {"celsius": 80, "barrier_by_ωB97M-V_kJ_per_mol": 53.8, "log10_of_the_rate_per_second_with_1_mol_per_L_of_etchant": {"ωB97M-V": 4.9, "PBE0-D3(BJ)": 5.1, "r²SCAN-D4": 5.1, "LC-ωPBE-D3(BJ)": 4.4, "ωB97M-V in C-PCM": 5.4}}, {"celsius": 160, "barrier_by_ωB97M-V_kJ_per_mol": 54.0, "log10_of_the_rate_per_second_with_1_mol_per_L_of_etchant": {"ωB97M-V": 6.4, "PBE0-D3(BJ)": 6.6, "r²SCAN-D4": 6.6, "LC-ωPBE-D3(BJ)": 6.0, "ωB97M-V in C-PCM": 6.9}}], "net_reaction": {"about": "That bond's reaction with the neutral reagent, between separate molecules in the continuum with no explicit water, each at 1 mol/L but for water, which is pure. The form of [NH2][Al]([NH2])(<-[NH3])[NH][Al]([NH2])([NH2])<-[NH3] that is used has NH₂(Al) and NH₂(Al)(Al) in place of the named form's NH(Al)(Al) and NH₃(Al), since none was found that is clearly lower by ωB97M-V. Against eight measured equilibria, ωB97M-V's net reactions are 28 kJ/mol (109%) too favourable for the four in which HF replaces a borate's OH, and 6 (47%) off on average for the rest.", "smiles": "O + [NH2][Al]([NH2])(<-[NH3])[NH][Al]([NH2])([NH2])<-[NH3] >> [NH2][Al]([NH2])(<-[NH3])[OH] + [NH2][Al]([NH2])([NH2])<-[NH3]", "free_energy_at_25_C_kJ_per_mol": {"ωB97M-V": -51.1, "PBE0-D3(BJ)": -41.9, "r²SCAN-D4": -48.8, "LC-ωPBE-D3(BJ)": -45.2, "CCSD(T)": -53.3, "ωB97M-V in C-PCM": -51.4}, "energy_without_thermal_terms_by_ωB97M-V_kJ_per_mol": -23.9}, "starts_in_the_search": 11682, "series": ["M(NH₂)₂(NH₃)–NHM(NH₂)₂(NH₃), in which what changes is the element M", "Al(NH₂)₂(NH₃)–NHAl(NH₂)₂(NH₃) with each etchant"], "structures_ang": {"the separate cluster": ["N -0.288 0.144 -3.298", "Al -0.572 0.514 -1.523", "N -0.086 2.144 -0.761", "N -2.333 0.245 -1.113", "N 0.661 -0.712 -0.620", "Al 0.566 -0.879 1.289", "N 1.920 -1.716 2.155", "N -1.065 -1.556 1.669", "N 0.776 1.016 1.747", "H -0.807 0.620 -4.036", "H 0.639 -0.074 -3.661", "H 0.790 2.569 -1.072", "H -0.787 2.887 -0.780", "H -2.863 -0.549 -1.466", "H 1.614 -0.431 -0.881", "H -2.744 0.535 -0.227", "H 0.549 -1.642 -1.037", "H 2.840 -1.302 2.295", "H 2.007 -2.729 2.211", "H -1.889 -1.361 1.104", "H -1.352 -1.898 2.584", "H 0.412 1.588 0.933", "H 0.258 1.290 2.587", "H 1.750 1.297 1.901"], "the reactants' complex": ["N -1.404 1.956 3.022", "Al -0.204 1.142 1.483", "N -1.995 0.538 0.653", "N -0.567 2.911 0.353", "N 0.908 0.492 -0.056", "Al 0.530 -0.898 -1.457", "N -0.309 -2.118 -0.008", "N 0.233 -2.595 -2.721", "N 2.377 -1.806 -0.949", "O -0.162 -0.492 2.378", "O 1.209 1.965 2.367", "O -1.171 -0.305 -1.910", "O 1.452 -0.024 -2.808", "H -1.888 2.834 2.818", "H -2.125 1.299 3.333", "H -2.402 -0.254 1.155", "H -1.829 0.231 -0.328", "H 0.283 3.480 0.321", "H -1.302 3.527 0.711", "H -0.816 2.713 -0.620", "H 1.220 1.300 -0.602", "H -1.301 -2.292 -0.189", "H 0.124 -3.039 0.087", "H 0.673 -2.448 -3.632", "H 0.579 -3.495 -2.378", "H 3.133 -1.135 -1.113", "H 2.460 -2.093 0.030", "H 2.614 -2.631 -1.506", "H -0.814 2.140 3.836", "H -0.250 -1.656 0.921", "H -1.155 0.492 -2.455", "H -0.765 -2.722 -2.904", "H 0.673 -0.626 2.845", "H 1.766 0.203 0.421", "H -2.720 1.258 0.625", "H 0.912 0.166 -3.585", "H 2.031 1.983 1.862"], "saddle 1": ["N 1.209 2.492 2.492", "Al 0.135 1.529 0.915", "N 1.920 0.482 0.636", "N 1.012 3.112 -0.281", "N -0.575 0.739 -0.699", "Al -0.383 -2.169 -1.005", "N -0.995 -1.644 -2.885", "N 0.082 -2.294 0.949", "N -2.236 -1.642 -0.390", "O -0.327 0.193 2.155", "O -1.301 2.640 1.320", "O 1.318 -1.651 -1.318", "O -0.581 -3.913 -1.369", "H 0.685 3.296 2.844", "H 1.320 1.853 3.282", "H 2.722 1.042 0.341", "H 1.792 -0.257 -0.078", "H 1.744 2.795 -0.923", "H 0.269 3.489 -0.873", "H 1.405 3.911 0.225", "H 0.102 0.698 -1.463", "H -1.150 -0.637 -2.984", "H -0.301 -1.901 -3.593", "H -0.478 -2.991 1.447", "H -0.063 -1.378 1.446", "H -2.996 -1.781 -1.061", "H -2.548 -2.042 0.498", "H -2.097 -0.628 -0.265", "H 2.146 2.835 2.263", "H -1.867 -2.103 -3.166", "H 1.538 -1.329 -2.201", "H 1.059 -2.560 1.086", "H -1.263 0.245 2.386", "H -1.361 1.267 -1.091", "H 2.210 0.008 1.495", "H -0.278 -4.534 -0.695", "H -1.868 2.826 0.561"], "the products' complex": ["N 0.429 -0.564 -1.453", "Al -1.338 -1.347 -0.741", "N -3.308 -1.870 -0.237", "N -2.175 -0.894 -2.612", "N -1.836 0.557 -0.113", "Al 1.870 1.437 1.326", "N 0.528 0.453 2.521", "N 3.223 2.456 0.057", "N 2.534 -0.174 0.688", "O -0.995 -3.020 -1.431", "O -0.740 -1.636 0.976", "O 0.472 2.214 0.489", "O 2.511 2.290 2.775", "H 1.162 -0.464 -0.715", "H 0.821 -1.179 -2.170", "H -3.375 -2.057 0.767", "H -3.588 -2.735 -0.706", "H -2.943 -0.216 -2.599", "H -1.501 -0.539 -3.295", "H -2.559 -1.750 -3.022", "H -2.430 1.095 -0.748", "H 0.033 -0.299 1.999", "H -0.186 1.077 2.904", "H 3.120 3.474 0.082", "H 3.112 2.181 -0.923", "H 3.435 -0.239 0.216", "H 2.395 -1.043 1.202", "H -4.034 -1.180 -0.449", "H 0.345 0.359 -1.887", "H 0.980 0.009 3.324", "H 0.666 2.796 -0.256", "H 4.199 2.261 0.299", "H -0.473 -3.593 -0.857", "H -2.348 0.511 0.772", "H -0.227 -2.445 1.101", "H 3.225 2.925 2.639", "H -1.004 1.150 0.077"]}, "run_times": ["search by a learned potential (OrbMol-v2) plus a model of solvation (37 atoms): 1,311 s on 32 vCPUs (Intel Xeon).", "convergence of saddles, with the descents to their ends, by B3LYP-D4 in C-PCM water, in PySCF, 2 runs (37 atoms): 1,061 to 1,970 s each on 16 vCPUs (AMD EPYC, Intel Xeon).", "relaxation of the lowest candidates by B3LYP-D4 in C-PCM water, in PySCF, 5 runs (37 atoms): 82 to 918 s each on 16 vCPUs (AMD EPYC, Intel Xeon).", "search by a learned potential (OrbMol-v2) plus a model of solvation, 9 runs (13 to 37 atoms): 87 to 1,000 s each on 16 vCPUs (AMD EPYC, Intel Xeon).", "vibrations by B3LYP-D4 in C-PCM water, in PySCF, 3 runs (37 atoms): 1,033 to 1,270 s each on 32 vCPUs (AMD EPYC, Intel Xeon).", "def2-TZVPD single points in PySCF, in four functionals in SMD water, and in ωB97M-V also in C-PCM and a vacuum, 4 runs (37 atoms): 1,158 to 1,236 s each on 8 vCPUs (AMD EPYC).", "relaxation of the lowest candidates by B3LYP-D4 in C-PCM water, in PySCF, 2 runs (24 atoms): 136 to 383 s each on 8 vCPUs (AMD EPYC, Intel Xeon).", "vibrations by B3LYP-D4 in C-PCM water, in PySCF, 2 runs (24 atoms): 477 to 552 s each on 16 vCPUs (AMD EPYC).", "def2-TZVPD single points in PySCF, in four functionals in SMD water, and in ωB97M-V also in C-PCM and a vacuum, 6 runs (3 to 24 atoms): 18 to 845 s each on 4 vCPUs (AMD EPYC, Intel Xeon).", "relaxation of the lowest candidates by B3LYP-D4 in C-PCM water, in PySCF, 4 runs (3 to 14 atoms): 17 to 194 s each on 4 vCPUs (AMD EPYC, Intel Xeon).", "vibrations by B3LYP-D4 in C-PCM water, in PySCF, 4 runs (3 to 14 atoms): 7 to 812 s each on 4 vCPUs (AMD EPYC, Intel Xeon).", "search by a learned potential (OrbMol-v2) plus a model of solvation (3 atoms): 10 s on 4 vCPUs (AMD EPYC)."]}